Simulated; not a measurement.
{"formula": "Ca3AcTi4O12", "space_group": "Pm", "property": "Bader charges", "method": {"name": "r²SCAN+U (U = 1.4 eV on Ti), with Bader's analysis of the density", "program": "our DFT code", "known_error": "In our tests on over 100 crystals, our DFT code's and VASP's mean charges of an element differed by 0.01 e in the median, and by about 0.3 e at most, in perchlorates, where our DFT code's match a calculation with all the electrons."}, "notes": ["Sites are numbered by element in the order of the structure's list, and are given only where an element's atoms differ by 0.05 e or more.", "A Bader charge is not an oxidation state: in a salt it's usually smaller, and in an alloy it also counts how the atoms share the space.", "Our own script averages the atoms' charges, and gives any maximum of the density on a bond between two like atoms of a non-metal or metalloid to those atoms.", "Electrons between the atoms, as in an electride, count as an atom's unless the density has a maximum there.", "The values leave out spin–orbit coupling.", "The remaining notes are on the crystal's structure and ground state.", "r²SCAN+U can choose the wrong magnetic order, or give one to a crystal that really has none."], "caution": "The crystal's structure or ground state is in some doubt; see the notes after the results.", "structure": {"cell": {"a": 5.464, "b": 7.781, "c": 5.497, "beta": 90.12}, "sites": [["Ca", "1a", 0, 0, 0], ["Ca", "1a", 0.4892, 0, 0.5081], ["Ca", "1b", 0.4984, 0.5, 0.5718], ["Ac", "1b", 0.9903, 0.5, 0.0591], ["Ti", "2c", 0.4951, 0.2422, 0.0397], ["Ti", "2c", 0.9931, 0.243, 0.538], ["O", "1a", 0.5662, 0, 0.0727], ["O", "1a", 0.9237, 0, 0.5413], ["O", "1b", 0.063, 0.5, 0.5456], ["O", "1b", 0.449, 0.5, 0.0117], ["O", "2c", 0.2049, 0.2165, 0.251], ["O", "2c", 0.2772, 0.2084, 0.7576], ["O", "2c", 0.7052, 0.2907, 0.3282], ["O", "2c", 0.7777, 0.2677, 0.8234]], "relaxed_in": "r²SCAN+U (U = 1.4 eV on Ti)", "starting_structure": "a guess, made by putting other elements into another crystal's structure, and relaxing or resizing it with learned potentials"}, "values": {"mean_charges_e": {"Ca": 1.61, "Ac": 2.26, "Ti": 2.3, "O": -1.36}, "charges_of_unlike_sites_e": {"O1": -1.33, "O2": -1.32, "O3": -1.39, "O4": -1.38, "O5": -1.36, "O6": -1.36, "O7": -1.36, "O8": -1.36}, "mean_basin_volumes_Å3": {"Ca": 11.7, "Ac": 19.0, "Ti": 6.9, "O": 12.7}}, "ground_state": {"method": "r²SCAN+U", "program": "our DFT code", "energy_above_hull_meV_per_atom": 5, "magnetic_order": "ferromagnetic", "kind_of_order_is_decided_in_this_method": false}, "notes_on_the_results": {"notes": ["The remaining notes are on the crystal's structure and ground state.", "The magnetic order is undecided, since the lowest states are too close to rank with confidence.", "The ground state's Fermi level lies about 0.7 eV above a gap of about 2.7 eV, with 1 electron between them for every 20 atoms.", "The crystal comes out as a metal with its U, which suits insulators: a U favours moments, and an order of charges or orbitals that would open a gap can be missed."]}, "run_times": {"this_property": ["Our DFT code, r²SCAN+U single point with Bader charges (20 atoms, 400 k-points, spin-polarised): 3.4 min on 16 vCPUs (Intel Xeon)."]}}